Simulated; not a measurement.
{"formula": "C14H17ClN2OS2", "space_group": "P-1", "property": "relaxed structure and formation energy", "method": {"name": "r²SCAN+rVV10", "program": "dft", "known_error": "On molecular and organic crystals with hydrogen in our tests, none with a Hubbard U, it put 14 formation energies 0.1 eV per atom below their measured enthalpies, and made volumes 5% too small, on average. Its competing phases and elements may have used any of our builds. Put on one zero, their energies agreed within 0.13 meV per atom in nine of ten, but about one magnetic run in fifty ended in another state."}, "notes": ["The hull is built from a list of measured and predicted phases of these elements, in the same method. Most of those were relaxed by a learned potential and then loosely by DFT, which in a few left the potential's cell as it was.", "The formation energy leaves out zero-point energy, which matters with so much hydrogen, and in our tests those of compounds rich in N–H bonds lay 0.06 to 0.19 eV per atom below their measured enthalpies.", "The cohesive energy is relative to free atoms, and not to free molecules.", "An organic compound can lie far above the hull and still keep, since its bonds change only over high barriers.", "The groups are judged by their atoms' distances, and leave out bonds to metals.", "A label such as C1 counts that element's sites, in the structure's order.", "The formation energy is relative to graphite, H₂ molecules, O₂ molecules, N₂ molecules, orthorhombic S₈ and Cl₂ molecules.", "Our list of phases has no other structure of this formula, so none was compared.", "In a crystal of molecules, the gap in r²SCAN+rVV10 was typically 35 to 45% narrower than by G₀W₀ in our tests."], "structure": {"cell": {"a": 7.085, "b": 10.708, "c": 10.561, "alpha": 82.78, "beta": 71.8, "gamma": 71.61}, "sites": [["C", "2i", 0.0309, 0.1781, 0.4534], ["C", "2i", 0.0253, 0.6727, 0.5427], ["C", "2i", 0.1011, 0.6453, 0.0433], ["C", "2i", 0.0934, 0.5391, 0.1344], ["C", "2i", 0.125, 0.9136, 0.6769], ["C", "2i", 0.1545, 0.1731, 0.8118], ["C", "2i", 0.2415, 0.6239, 0.9157], ["C", "2i", 0.2271, 0.6199, 0.4332], ["C", "2i", 0.2227, 0.4137, 0.0968], ["C", "2i", 0.2809, 0.0301, 0.8285], ["C", "2i", 0.3343, 0.8144, 0.4583], ["C", "2i", 0.3709, 0.4993, 0.8785], ["C", "2i", 0.3594, 0.3945, 0.9694], ["C", "2i", 0.3995, 0.6649, 0.4532], ["H", "2i", -0.0142, 0.5553, 0.2333], ["H", "2i", 0.0251, 0.1639, 1.0117], ["H", "2i", 0.0425, 0.6292, 0.6396], ["H", "2i", 0.0528, 0.1354, 0.5491], ["H", "2i", 0.1028, 0.3517, 0.4749], ["H", "2i", 0.1711, 0.1369, 0.374], ["H", "2i", 0.2039, 0.9807, 0.9168], ["H", "2i", 0.2021, 0.6575, 0.3365], ["H", "2i", 0.2514, 0.7066, 0.8458], ["H", "2i", 0.2166, 0.3303, 0.1661], ["H", "2i", 0.2701, 0.5125, 0.4325], ["H", "2i", 0.3023, 0.8588, 0.365], ["H", "2i", 0.4296, 0.0306, 0.8396], ["H", "2i", 0.4312, 0.6229, 0.5472], ["H", "2i", 0.4557, 0.8492, 0.4711], ["H", "2i", 0.4823, 0.484, 0.7807], ["H", "2i", 0.455, 0.3661, 0.6266], ["O", "2i", 0.176, 0.2325, 0.7039], ["N", "2i", 0.0266, 0.2257, 0.9298], ["N", "2i", 0.1403, 0.8594, 0.5659], ["S", "2i", 0.0963, 0.0392, 0.1981], ["S", "2i", 0.3609, 0.934, 0.6838], ["Cl", "2i", 0.4759, 0.7621, 0.0772]], "relaxed_in": "r²SCAN+rVV10", "before_relaxation": {"source": "a measured one from the Crystallography Open Database", "space_group": "P-1", "cell": {"a": 7.23, "b": 10.819, "c": 10.866, "alpha": 83.03, "beta": 71.73, "gamma": 71.61}, "sites": [["C", "2i", 0.029, 0.1792, 0.4431], ["C", "2i", 0.0346, 0.6735, 0.5463], ["C", "2i", 0.1004, 0.6392, 0.0478], ["C", "2i", 0.109, 0.5391, 0.1398], ["C", "2i", 0.1213, 0.9158, 0.6824], ["C", "2i", 0.1472, 0.1778, 0.8121], ["C", "2i", 0.224, 0.6133, 0.9218], ["C", "2i", 0.2306, 0.6265, 0.4385], ["C", "2i", 0.2382, 0.4151, 0.1044], ["C", "2i", 0.2714, 0.0366, 0.8282], ["C", "2i", 0.3266, 0.8203, 0.4675], ["C", "2i", 0.3518, 0.49, 0.8875], ["C", "2i", 0.3573, 0.3915, 0.9794], ["C", "2i", 0.3962, 0.6737, 0.4576], ["H", "2i", 0.0284, 0.5547, 0.2251], ["H", "2i", 0.0297, 0.1808, 0.9937], ["H", "2i", 0.0532, 0.6325, 0.6278], ["H", "2i", 0.061, 0.1378, 0.5212], ["H", "2i", 0.0724, 0.3518, 0.4706], ["H", "2i", 0.1501, 0.1517, 0.3702], ["H", "2i", 0.1906, 0.9957, 0.9002], ["H", "2i", 0.2079, 0.659, 0.3557], ["H", "2i", 0.2206, 0.6801, 0.8593], ["H", "2i", 0.2435, 0.3476, 0.1663], ["H", "2i", 0.2739, 0.5321, 0.4378], ["H", "2i", 0.3024, 0.8604, 0.387], ["H", "2i", 0.3917, 0.0364, 0.8501], ["H", "2i", 0.4289, 0.6339, 0.536], ["H", "2i", 0.432, 0.849, 0.4823], ["H", "2i", 0.4337, 0.4738, 0.8025], ["H", "2i", 0.4817, 0.3523, 0.6149], ["O", "2i", 0.1631, 0.2342, 0.7075], ["N", "2i", 0.0276, 0.2319, 0.9267], ["N", "2i", 0.1381, 0.8606, 0.5751], ["S", "2i", 0.0945, 0.0396, 0.1953], ["S", "2i", 0.35, 0.941, 0.6869], ["Cl", "2i", 0.4789, 0.7642, 0.0644]]}}, "values": {"formation_energy_eV_per_atom": -0.136, "energy_above_hull_meV_per_atom": 186, "cohesive_energy_eV_per_atom": 4.66, "band_gap_eV": 3.26, "gap_is_direct": false, "least_direct_gap_eV": 3.32, "density_g_per_cm3": 1.51, "volume_Å3_per_atom": 9.76, "magnetic_order": "none", "covalent_groups_of_non_metals_per_formula_unit": {"C14H17ClN2OS2": 1}, "dimensions_of_bonding": 0, "is_polar": false, "nearest_neighbours_Å": {"H–N": 1.02, "C–H": 1.08, "C–O": 1.22, "C–N": 1.33, "C–C": 1.38, "C–S": 1.68, "C–Cl": 1.74}, "neighbours": {"C1 and C11": "2 H at 1.09 to 1.10 Å (108 to 109° apart), 1 N at 1.47 Å and 1 C at 1.52 Å (N–C–C 110°)", "C2, C8 and C14": "2 H at 1.09 to 1.10 Å (107 to 108° apart) and 2 C at 1.52 to 1.53 Å (C–C–C 110°)", "C3": "2 C at 1.40 Å and 1 N at 1.40 Å", "C4, C7, C9 and C12": "1 H at 1.08 Å and 2 C at 1.38 to 1.40 Å (C–C–C 119 to 121°)", "C5": "1 N at 1.33 Å and 2 S at 1.68 and 1.78 Å", "C6": "1 O at 1.22 Å, 1 N at 1.36 Å (O–C–N 125°) and 1 C at 1.53 Å", "C10": "2 H at 1.09 and 1.10 Å (108° apart), 1 C at 1.53 Å and 1 S at 1.79 Å (C–C–S 114°)", "C13": "2 C at 1.39 Å (121° apart) and 1 Cl at 1.74 Å", "H1, H3, H4, H5, H6, H7, H8, H9, H10, H11, H12, H13, H14, H15, H16 and H17": "1 C at 1.08 to 1.10 Å", "H2": "1 N at 1.02 Å, facing 1 S at 2.33 Å (N–H···S 165°)", "O": "1 C at 1.22 Å", "N1": "1 H at 1.02 Å and 2 C at 1.36 and 1.40 Å (C–N–C 129°)", "N2": "3 C (1 at 1.33 and 2 at 1.47 Å)", "S1": "1 C at 1.68 Å", "S2": "2 C at 1.78 and 1.79 Å (103° apart)", "Cl": "1 C at 1.74 Å"}, "lowest_mixture_of_other_formulas": [{"formula": "C", "share_of_atoms": 0.331}, {"formula": "CH4", "space_group": "I-43m", "share_of_atoms": 0.236, "formation_energy_eV_per_atom": -0.258, "structure_is_from": "the Materials Project"}, {"formula": "NH4Cl", "space_group": "P-43m", "share_of_atoms": 0.162, "formation_energy_eV_per_atom": -0.706, "structure_is_from": "the Materials Project"}, {"formula": "(NH4)2S5", "space_group": "P2_1/c", "share_of_atoms": 0.152, "formation_energy_eV_per_atom": -0.3, "structure_is_from": "the Materials Project"}, {"formula": "H2O", "space_group": "R-3", "share_of_atoms": 0.081, "formation_energy_eV_per_atom": -1.067, "structure_is_from": "the Materials Project"}, {"formula": "(NH4)2S", "space_group": "Fm-3m", "share_of_atoms": 0.037, "formation_energy_eV_per_atom": -0.377, "structure_is_from": "OQMD"}], "energy_above_that_mixture_meV_per_atom": 186}, "measured": ["Measured at an unlisted temperature: a = 7.230 Å, b = 10.819 Å, c = 10.866 Å, α = 83.03°, β = 71.73° and γ = 71.61° (Zhou et al., Acta Crystallographica E, 2007; COD 2211743). The relaxed volume is 5.7% smaller. In the measured cell, the relaxed fractional coordinates put every atom but H within 0.20 Å of its measured place, and every H within 0.41 Å. A measured place of H is often rough, above all where it was found with X-rays, which hardly see H and put it too near the atom that it is bonded to."], "notes_on_the_results": {"notes": ["DFT reaches this structure both by itself and after a learned potential has taken the relaxation's first steps. No distortion of lower symmetry was looked for, except any that an order of spins or orbitals brings, so the crystal may be unstable against one.", "Its volume ends 6% smaller than in the measured structure from which it began. The calculation leaves out thermal and zero-point expansion.", "The strongest bonds, judged by their lengths, form separate C₁₄H₁₇ON₂S₂Cl groups, and the shortest contact between those is H–H at 2.21 Å. Between atoms other than H it is C–O at 3.25 Å.", "No moments survive from a start with parallel spins.", "The band gap is indirect, from the zone-boundary point k = (0.5, 0, 0.5) to a point near k = (0.05, −0.12, 0.23). The least direct gap lies at a point near k = (0.35, −0.03, 0.37). Here k is in the reciprocal axes of the conventional cell."]}, "run_times": {"relaxation_and_ground_state": ["The learned potential PET-MAD, first guess at the structure, which DFT may not use (74 atoms): 53 s on 4 vCPUs (AMD EPYC).", "r²SCAN+rVV10 single point, 2 runs (74 atoms, spin-polarised): 9 s (18 k-points) and 30 s (12 k-points) on 16 vCPUs.", "r²SCAN+rVV10 relaxation, 3 runs (74 atoms): from 39 s (12 k-points, 13 steps) to 76 s (12 k-points, 16 steps) on 16 vCPUs (Intel Xeon), summing to 3.0 min.", "r²SCAN+rVV10 single point with band energies, 3 runs (74 atoms, 18 k-points): from 17 s (bands at 15 k-points) to 45 s (bands at 52 k-points) on 16 vCPUs (Intel Xeon), summing to 1.7 min.", "Together these used 89 vCPU-minutes."]}}